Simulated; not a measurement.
{"formula": "RbEuAsS3", "space_group": "P2_1/c", "property": "electric field gradients and quadrupole couplings", "method": {"name": "r²SCAN+rVV10", "program": "dft", "known_error": "In our tests on 74 crystals, none a known magnet or with a U, 83 quadrupole couplings lay typically 10% from the measured ones, but small ones can be far off, and in four salts with nearly degenerate d orbitals Fe's Mössbauer splittings were mostly 1.6 to 3 times too large."}, "notes": ["The gradients are for atoms at rest. Vzz is the tensor's principal value of largest size. A coupling is the size of eQVzz/h, for the isotope's tabulated quadrupole moment Q (Stone, IAEA, INDC(NDS)-0833, 2021). A site's number counts its element's sites in the structure's order.", "Spin–orbit coupling is left out, which can move the gradients at and beside Eu. In our tests it moved some heavy elements' by next to nothing, and Bi's in Bi₂Se₃ by over half.", "We haven't compared a gradient at Eu with measurement, so the known error doesn't cover it.", "The gradients are those of the magnetic state, whose order, uneven filling of the orbitals or slight distortion can give a site a gradient or an asymmetry that the structure's symmetry forbids. Where it makes a site's atoms differ, the largest is given. An NQR line leaves out the hyperfine field of that order, which would split it.", "The remaining notes are on the crystal's structure and ground state.", "r²SCAN can make the volume of a compound of divalent Eu 5% too small.", "r²SCAN puts europium's filled 4f states too high, so the real gap may be much wider than r²SCAN's.", "r²SCAN+rVV10 can choose the wrong magnetic order, or give one to a crystal that really has none."], "caution": "The crystal's structure or ground state is in some doubt; see the notes after the results.", "structure": {"cell": {"a": 9.066, "b": 8.265, "c": 8.678, "beta": 105.01}, "sites": [["Rb", "4e", 0.0928, 0.0725, 0.2245], ["Eu", "4e", 0.4352, 0.7175, 0.467], ["As", "4e", 0.2742, 0.0499, 0.6455], ["S", "4e", 0.166, 0.6907, 0.072], ["S", "4e", 0.2521, 0.0859, 0.8946], ["S", "4e", 0.4708, 0.0181, 0.2821]], "relaxed_in": "r²SCAN+rVV10", "starting_structure": "a measured one from the Crystallography Open Database"}, "values": {"sites": {"Rb": {"Vzz_1e21_V_per_m2": 2.74, "asymmetry": 0.49, "isotope": "87Rb", "quadrupole_coupling_size_MHz": 8.84, "highest_NQR_line_MHz": 4.59}, "Eu": {"Vzz_1e21_V_per_m2": 8.6, "asymmetry": 0.7, "isotope": "151Eu", "quadrupole_coupling_size_MHz": 188, "highest_NQR_line_MHz": 52.2}, "As": {"Vzz_1e21_V_per_m2": -18.7, "asymmetry": 0.26, "Vzz_axis": "at 59° to its shortest bond (to S)", "isotope": "75As", "quadrupole_coupling_size_MHz": 141, "highest_NQR_line_MHz": 71.2}, "S1": {"Vzz_1e21_V_per_m2": 16.4, "asymmetry": 0.06, "isotope": "33S", "quadrupole_coupling_size_MHz": 27.5, "highest_NQR_line_MHz": 13.7}, "S2": {"Vzz_1e21_V_per_m2": 16.7, "asymmetry": 0.03, "isotope": "33S", "quadrupole_coupling_size_MHz": 27.9, "highest_NQR_line_MHz": 14.0}, "S3": {"Vzz_1e21_V_per_m2": 14.7, "asymmetry": 0.15, "isotope": "33S", "quadrupole_coupling_size_MHz": 24.6, "highest_NQR_line_MHz": 12.4}}}, "ground_state": {"method": "r²SCAN+rVV10", "program": "dft", "energy_above_hull_meV_per_atom": 12, "magnetic_order": "ferromagnetic", "kind_of_order_is_decided_in_this_method": false}, "notes_on_the_results": {"notes": ["By Löwdin's projections, As's p orbital along the axis of Vzz holds 1.17 electrons, and the two across it 0.85 each on average. These counts move charge from anions to cations, so they compare only between sites with like neighbours, and to about 0.03 electron. In our tests such counts followed large changes of a gradient, but not always those of about 10%.", "The remaining notes are on the crystal's structure and ground state.", "The magnetic order is undecided, since the lowest states are too close to rank with confidence."]}, "run_times": {"this_property": ["r²SCAN+rVV10 single point with electric field gradients (24 atoms, 72 k-points, spin-polarised): 87 s on 16 vCPUs (AMD EPYC).", "r²SCAN+rVV10 single point (24 atoms, 72 k-points, spin-polarised): 91 s on 16 vCPUs (AMD EPYC).", "Together these used 47 vCPU-minutes."]}}